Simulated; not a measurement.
{"formula": "YbCuGa3", "space_group": "C2/m", "property": "plasma frequency and Fermi velocity", "method": {"name": "r²SCAN", "program": "The DFT code and BoltzTraP2 26.3.1", "known_error": "In our tests on 28 metals, its plasma frequencies missed the measured ones by 13% in the median and were mostly too high, most of all in the magnets Fe and FeSn, at 1.7 and 2.6 times the measured."}, "notes": ["BoltzTraP2 interpolated the bands from 2378 irreducible k-points. The sums over the Fermi surface are at 300 K, without spin–orbit coupling. The plasma frequency is Drude's, unscreened. All electrons are taken to have one mean free path λ, which isn't calculated. Correlations that make electrons heavier are left out.", "The remaining notes are on the crystal's structure and ground state.", "A real form can lie above another if it is made at high pressure or temperature. DFT can also misrank two forms, as r²SCAN puts rutile above anatase, and hcp Co above bcc.", "r²SCAN binds trivalent Yb too weakly, by about 0.6 eV for each Yb atom beyond its usual error, and divalent YbCl₂ by 0.4, in our tests against measurement. It also puts Yb's filled 4f levels too high, which narrows the gap of a compound of divalent Yb or closes it."], "caution": "The crystal's structure or ground state is in some doubt; see the notes after the results.", "structure": {"cell": {"a": 11.395, "b": 4.087, "c": 8.203, "beta": 111.46}, "sites": [["Yb", "2a", 0, 0, 0], ["Yb", "2c", 0, 0, 0.5], ["Cu", "4i", 0.3833, 0, 0.1892], ["Ga", "4i", 0.2557, 0, 0.3703], ["Ga", "4i", 0.2448, 0, 0.8778], ["Ga", "4i", 0.3958, 0, 0.7002]], "relaxed_in": "r²SCAN", "starting_structure": "a measured one from the Crystallography Open Database"}, "values": {"plasma_frequency_eV": 5.03, "rms_fermi_velocity_1e5_m_per_s": 6.09, "resistivity_times_mean_free_path_1e-16_ohm_m2": 12.2, "lowest_plasma_frequency_eV": 4.85, "highest_plasma_frequency_eV": 5.23, "resistivity_times_mean_free_path_along_best_axis_1e-16_ohm_m2": 11.0, "resistivity_times_mean_free_path_along_worst_axis_1e-16_ohm_m2": 13.5}, "ground_state": {"method": "r²SCAN", "program": "dft", "energy_above_hull_meV_per_atom": 7, "magnetic_order": "none"}, "notes_on_the_results": {"notes": ["The plasma frequency is 5.23 eV along b, 5.01 at 14° from a and 4.85 at 14° from the normal to the ab plane, with a root mean square of 5.03. On their own k-mesh, these sums have 0.46 states per eV and atom at the Fermi level.", "The resistivity times λ is 11.0 × 10⁻¹⁶ Ω m² along b, 12.3 along a and 13.5 normal to the ab plane, with a harmonic mean of 12.2.", "The remaining notes are on the crystal's structure and ground state.", "Its volume ends 6% smaller than in the measured structure from which it began, which is beyond the usual error.", "The crystal lies 7 meV per atom above another structure of this formula, one built by analogy with a form of SmCuGa₃, in space group I4mm.", "Spin–orbit coupling takes the ground state's density of states at the Fermi level from 0.49 to 0.82 per eV per atom. So large a change may come from a sharp peak, and is then unreliable."]}, "run_times": {"this_property": ["r²SCAN single point with band energies, 8 runs (10 atoms, 240 k-points): from 20 s (bands at 134 k-points) to 85 s (bands at 1,189 k-points) on 16 vCPUs (AMD EPYC), summing to 6.3 min.", "BoltzTraP2, band interpolation and Boltzmann transport, 4 runs (10 atoms, 18 bands): from 18 s (853 irreducible k-points) to 45 s (2,378 irreducible k-points) on 4 vCPUs (AMD EPYC), summing to 1.8 min.", "Together these used 1.8 vCPU-hours."]}}